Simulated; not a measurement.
{"series": "Nb in the voids of amorphous compounds that are half Ta", "what_changes": "the other half", "about": "These values are gathered from the members' own records, and the series may have further members that aren't given here. A pair of members is compared in the methods that have both. The methods disagree on it if two put it in opposite orders, each by more than any stated margin, and it's otherwise too close to tell if one is within that margin. Signs are counted likewise. A percentage is null where the mean size is within the margin. Agreement between methods doesn't show that they're right.", "quantities": [{"quantity": "the mean solution energy of an extra atom that was put into a void, against its element, in eV", "methods_and_checks": ["Plane-wave PAW DFT, on paths that a learned potential proposed, in cells of 100 to 120 atoms that learned potentials quenched. The other methods are single points on them, and PBEsol's and RPBE's are scaled to their own volumes. This missed its check. It rests on three loose measurements of Cu's activation energy, with a mark of 25% on average. The last probably includes the energy of solution, and our mean top over the element is 58% under it. We found no value that we could use for amorphous Ta–N, Ta–Si–N, Ti–Si–N, W–N or a carbide. In 32 scored cases in metallic glasses the same barrier was on average 53% off, and too low in all. So these single hops' barriers and rates shouldn't be taken for those of long-range diffusion. No solution energy was checked. Sites differ, so in nitrides and carbides a case's mean solution energy has a standard error of about 0.24 eV (34% of its typical size), and its mean barrier one of 0.23 eV (18%). In other hosts those are 0.16 eV (26%) and 0.18 eV (16%)."], "members": [{"member": "amorphous TaC", "note": "Its record has doubts on 4 of 6 places.", "PBEsol": -1.8, "RPBE": -1.27}, {"member": "amorphous TaN", "r²SCAN": 0.17, "PBEsol": -0.3, "RPBE": 0.36}, {"member": "amorphous Ta₅₀N₃₂O₁₈", "note": "Its record has doubts on 1 of 5 places.", "PBEsol": 0.11, "RPBE": 0.77}]}, {"quantity": "the mean barrier of the lowest single hop that was found from where it came to rest, in eV", "methods_and_checks": ["Plane-wave PAW DFT, on paths that a learned potential proposed, in cells of 100 to 120 atoms that learned potentials quenched. The other methods are single points on them, and PBEsol's and RPBE's are scaled to their own volumes. This missed its check. It rests on three loose measurements of Cu's activation energy, with a mark of 25% on average. The last probably includes the energy of solution, and our mean top over the element is 58% under it. We found no value that we could use for amorphous Ta–N, Ta–Si–N, Ti–Si–N, W–N or a carbide. In 32 scored cases in metallic glasses the same barrier was on average 53% off, and too low in all. So these single hops' barriers and rates shouldn't be taken for those of long-range diffusion. No solution energy was checked. Sites differ, so in nitrides and carbides a case's mean solution energy has a standard error of about 0.24 eV (34% of its typical size), and its mean barrier one of 0.23 eV (18%). In other hosts those are 0.16 eV (26%) and 0.18 eV (16%)."], "members": [{"member": "amorphous TaC", "note": "Its record has doubts on 4 of 6 places.", "r²SCAN": 2.02, "PBEsol": 2.03, "RPBE": 1.9}, {"member": "amorphous TaN", "r²SCAN": 1.51, "PBEsol": 1.56, "RPBE": 1.39}, {"member": "amorphous Ta₅₀N₃₂O₁₈", "note": "Its record has doubts on 1 of 5 places.", "r²SCAN": 0.93, "PBEsol": 0.96, "RPBE": 0.83}], "agreement": {"margin": 0.05, "all methods": {"on_each_member's_sign": {"agree": 3, "disagree": 0}, "on_each_pair's_order": {"agree": 3, "disagree": 0}}, "PBEsol against r²SCAN": {"on_each_member's_sign": {"agree": 3, "disagree": 0}, "on_each_pair's_order": {"agree": 3, "disagree": 0}, "mean_difference": 0.03, "mean_absolute_difference_as_percent_of_the_mean_size": 2.0, "mean_absolute_difference_in_changes_between_members_as_percent_of_their_mean_size": 3.7}, "RPBE against r²SCAN": {"on_each_member's_sign": {"agree": 3, "disagree": 0}, "on_each_pair's_order": {"agree": 3, "disagree": 0}, "mean_difference": -0.113, "mean_absolute_difference_as_percent_of_the_mean_size": 7.6, "mean_absolute_difference_in_changes_between_members_as_percent_of_their_mean_size": 1.8}}}, {"quantity": "the mean energy at that hop's top, against the guest's element, in eV", "methods_and_checks": ["Plane-wave PAW DFT, on paths that a learned potential proposed, in cells of 100 to 120 atoms that learned potentials quenched. The other methods are single points on them, and PBEsol's and RPBE's are scaled to their own volumes. This missed its check. It rests on three loose measurements of Cu's activation energy, with a mark of 25% on average. The last probably includes the energy of solution, and our mean top over the element is 58% under it. We found no value that we could use for amorphous Ta–N, Ta–Si–N, Ti–Si–N, W–N or a carbide. In 32 scored cases in metallic glasses the same barrier was on average 53% off, and too low in all. So these single hops' barriers and rates shouldn't be taken for those of long-range diffusion. No solution energy was checked. Sites differ, so in nitrides and carbides a case's mean solution energy has a standard error of about 0.24 eV (34% of its typical size), and its mean barrier one of 0.23 eV (18%). In other hosts those are 0.16 eV (26%) and 0.18 eV (16%)."], "members": [{"member": "amorphous TaC", "note": "Its record has doubts on 4 of 6 places.", "PBEsol": 0.23, "RPBE": 0.62}, {"member": "amorphous TaN", "r²SCAN": 1.67, "PBEsol": 1.26, "RPBE": 1.75}, {"member": "amorphous Ta₅₀N₃₂O₁₈", "note": "Its record has doubts on 1 of 5 places.", "PBEsol": 1.07, "RPBE": 1.61}]}]}